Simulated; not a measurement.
{"formula": "Y3SiTe2", "space_group": "Immm", "property": "relaxed structure and formation energy", "method": {"name": "r²SCAN+rVV10", "program": "dft", "known_error": "On compounds with a large volume per atom in our tests, it missed measured formation enthalpies by 0.06 eV per atom and volumes by 1.7% on average. Its competing phases and elements may have used one too. Put on one zero, their energies agreed within 0.13 meV per atom in nine of ten, but about one magnetic run in fifty ended in another state."}, "notes": ["A learned potential took the relaxation's first steps, and DFT finished it. No distortion of lower symmetry was looked for, except any that an order of spins or orbitals brings, so the crystal may be unstable against one.", "The values with spin–orbit coupling rest on a further run, with no atom moved. All the others leave it out.", "The hull is built from a list of measured and predicted phases of these elements, in the same method. Most of those were relaxed by a learned potential and then loosely by DFT, which in a few left the potential's cell as it was.", "In our tests the cohesive energies of 22 transition metals missed by 0.4 eV per atom on average, and a compound carries its elements' errors in proportion.", "The states at the Fermi level are averaged over about 0.1 eV.", "A label such as Y1 counts that element's sites, in the structure's order.", "The formation energy is relative to hcp Y (ferromagnetic in r²SCAN+rVV10, unlike the real metal; the moments lower that metal by about 40 meV per Y atom), diamond Si and trigonal Te."], "structure": {"cell": {"a": 4.247, "b": 6.022, "c": 13.027}, "sites": [["Y", "2a", 0, 0, 0], ["Y", "4i", 0, 0, 0.3546], ["Si", "2d", 0.5, 0, 0.5], ["Te", "4j", 0.5, 0, 0.1735]], "relaxed_in": "r²SCAN+rVV10", "before_relaxation": {"source": "a calculated one, made by putting other elements into a structure from the Materials Project or the Crystallography Open Database and relaxing it with the learned potential PET-OMat", "space_group": "Immm", "cell": {"a": 4.255, "b": 6.027, "c": 13.123}, "sites": [["Y", "2a", 0, 0, 0], ["Y", "4i", 0, 0, 0.3558], ["Si", "2d", 0.5, 0, 0.5], ["Te", "4j", 0.5, 0, 0.1739]]}}, "values": {"formation_energy_eV_per_atom": -1.44, "energy_above_hull_meV_per_atom": 20, "cohesive_energy_eV_per_atom": 5.25, "band_gap_eV": 0.0, "states_at_fermi_level_per_eV_per_atom": 0.33, "unenhanced_sommerfeld_coefficient_mJ_per_K2_per_mol_of_atoms": 0.78, "density_g_per_cm3": 5.48, "volume_Å3_per_atom": 27.77, "magnetic_order": "none", "formation_energy_with_spin_orbit_eV_per_atom": -1.434, "band_gap_with_spin_orbit_eV": 0.0, "states_at_fermi_level_with_spin_orbit_per_eV_per_atom": 0.33, "dimensions_of_bonding": 3, "is_polar": false, "nearest_neighbours_Å": {"Y–Si": 2.85, "Y–Te": 3.03}, "neighbours": {"Y1": "2 Si at 3.01 Å and 4 Te at 3.10 Å", "Y2": "2 Si at 2.85 Å and 4 Te (2 at 3.03 and 2 at 3.17 Å)", "Si": "6 Y (4 at 2.85 and 2 at 3.01 Å) [octahedron, angles 83 to 97°]", "Te": "6 Y (2 at 3.03, 2 at 3.10 and 2 at 3.17 Å) [TeY₆ octahedron, angles 84 to 95°]"}, "shortest_distances_of_other_pairs_Å": {"Y–Y": 3.79}, "lowest_mixture_of_other_formulas": [{"formula": "Y4SiTe3", "space_group": "P2/c", "share_of_atoms": 0.667, "formation_energy_eV_per_atom": -1.498, "structure_is_by_analogy": true}, {"formula": "Y2SiTe", "space_group": "R-3m", "share_of_atoms": 0.333, "formation_energy_eV_per_atom": -1.309, "structure_is_from": "Alexandria"}], "energy_above_that_mixture_meV_per_atom": -5}, "notes_on_the_results": {"notes": ["Through its 4 Te, Y1 shares edges with 4 Y, and corners with 12 Y (Y–Te–Y 85 to 179°). Through its 4 Te, Y2 shares edges with 5 Y, and corners with 10 Y (Y–Te–Y 84 to 179°). That count leaves out Si.", "The crystal lies 20 meV per atom above another structure of this formula, one built by analogy with a form of Nd₃SiTe₂, in space group Fddd. That structure has a formation energy of −1.460 eV per atom and 27.8 Å³ per atom, and is listed with 24 atoms in its primitive cell. On its own mesh of k-points, that structure's gap is zero in r²SCAN+rVV10.", "The relaxed crystal is itself among the listed phases, one built by analogy with a form of Y₃SiS₂.", "No lower state came from starting with parallel spins."]}, "run_times": {"relaxation_and_ground_state": ["The learned potential PET-MAD, first guess at the structure, which DFT may not use (6 atoms): 11 s on 4 vCPUs (Intel Xeon).", "r²SCAN+rVV10 single point, 5 runs (6 atoms): from 9 s (192 k-points, light settings) to 18 s (72 k-points, spin-polarised) on 4 vCPUs (AMD EPYC), summing to 68 s.", "r²SCAN+rVV10 relaxation (6 atoms, 240 k-points, 6 steps): 12 s on 16 vCPUs (AMD EPYC).", "r²SCAN+rVV10 single point with band energies (6 atoms, 243 k-points, bands at 210 k-points): 11 s on 16 vCPUs (AMD EPYC).", "r²SCAN+rVV10 single point with density of states (6 atoms, 135 k-points, 1,080-point k-mesh for the density of states): 9 s on 16 vCPUs (AMD EPYC).", "r²SCAN+rVV10+SOC single point with density of states (6 atoms, 135 k-points, 1,080-point k-mesh for the density of states): 20 s on 16 vCPUs (AMD EPYC).", "Together these used 19 vCPU-minutes."]}}